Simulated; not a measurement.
{"formula": "La3AuN", "space_group": "Cmcm", "property": "relaxed structure and formation energy", "method": {"name": "r²SCAN+rVV10", "program": "our DFT code"}, "notes": ["The values with spin–orbit coupling rest on a further run, with no atom moved. All the others leave it out. In our tests on six compounds, our DFT code and VASP differed by 0.01 eV per atom on average in the coupling's effect on the formation energy.", "The hull is built from a list of measured and predicted phases of these elements, in the same method. Most of those were relaxed by a learned potential and then loosely by DFT, which in a few left the potential's cell as it was.", "In our tests the cohesive energies of 22 transition metals missed by 0.4 eV per atom on average, and a compound carries its elements' errors in proportion.", "The states at the Fermi level are averaged over about 0.1 eV.", "A label such as La1 counts that element's sites, in the structure's order.", "The formation energy is relative to double hcp La, fcc Au and N₂ molecules."], "values": {"formation_energy_eV_per_atom": -0.986, "energy_above_hull_meV_per_atom": 58, "cohesive_energy_eV_per_atom": 5.25, "band_gap_eV": 0.0, "states_at_fermi_level_per_eV_per_atom": 0.75, "unenhanced_sommerfeld_coefficient_mJ_per_K2_per_mol_of_atoms": 1.77, "density_g_per_cm3": 8.17, "volume_Å3_per_atom": 25.53, "magnetic_order": "none", "formation_energy_with_spin_orbit_eV_per_atom": -0.997, "band_gap_with_spin_orbit_eV": 0.0, "states_at_fermi_level_with_spin_orbit_per_eV_per_atom": 0.74, "dimensions_of_bonding": 3, "is_polar": false, "nearest_neighbours_Å": {"La–N": 2.53, "La–Au": 3.03}, "neighbours": {"La1": "2 N at 2.62 Å (168° apart), 1 Au at 3.03 Å and 10 La (4 at 3.53, 4 at 3.84 and 2 at 3.88 Å)", "La2": "2 N at 2.53 and 2.61 Å (94° apart), 3 Au (1 at 3.07 and 2 at 3.21 Å) and 6 La at 3.40 to 3.84 Å", "Au": "7 La (1 at 3.03, 2 at 3.07 and 4 at 3.21 Å)", "N": "6 La (2 at 2.53, 2 at 2.61 and 2 at 2.62 Å) [NLa₆ octahedron, angles 81 to 107°]"}, "lowest_mixture_of_other_formulas": [{"formula": "La2Au", "space_group": "Pnma", "share_of_atoms": 0.48, "formation_energy_eV_per_atom": -0.61, "structure_is_from": "the Materials Project"}, {"formula": "La6N5", "space_group": "C2/m", "share_of_atoms": 0.44, "formation_energy_eV_per_atom": -1.466, "structure_is_from": "Alexandria"}, {"formula": "LaAu", "space_group": "Cmcm", "share_of_atoms": 0.08, "formation_energy_eV_per_atom": -0.87, "structure_is_from": "the Materials Project"}], "energy_above_that_mixture_meV_per_atom": 22}, "structure": {"cell": {"a": 5.216, "b": 13.095, "c": 7.475}, "sites": [["La", "4c", 0, 0.0397, 0.25], ["La", "8f", 0, 0.3672, 0.0229], ["Au", "4c", 0, 0.8085, 0.25], ["N", "4c", 0, 0.5184, 0.25]], "relaxed_in": "r²SCAN+rVV10", "before_relaxation": {"source": "a calculated one from the Alexandria database", "space_group": "Cmcm", "cell": {"a": 5.265, "b": 13.251, "c": 7.498}, "sites": [["La", "4c", 0, 0.0369, 0.25], ["La", "8f", 0, 0.3686, 0.0209], ["Au", "4c", 0, 0.8082, 0.25], ["N", "4c", 0, 0.5182, 0.25]]}}, "notes_on_the_results": {"notes": ["DFT reaches this structure both by itself and after a learned potential has taken the relaxation's first steps. No distortion of lower symmetry was looked for, except any that an order of spins or orbitals brings, so the crystal may be unstable against one.", "The crystal lies 58 meV per atom above another structure of this formula, one from OQMD in space group Pnma. That structure has a formation energy of −1.044 eV per atom and 25.3 Å³ per atom, and is listed with 20 atoms in its primitive cell. On its own mesh of k-points, that structure's gap is zero in r²SCAN+rVV10.", "No lower state came from starting with parallel spins."], "on_the_method": {"known_error": "On compounds with a large volume per atom in our tests, it missed measured formation enthalpies by 0.06 eV per atom and volumes by 1.7% on average. Its competing phases and elements may have used any of our builds. Put on one zero, their energies agreed within 0.13 meV per atom in nine of ten, but about one magnetic run in fifty ended in another state."}}, "run_times": {"relaxation_and_ground_state": ["The learned potential PET-MAD, first guess at the structure, which DFT may not use (10 atoms): 12 s on 4 vCPUs (Intel Xeon).", "Our DFT code, r²SCAN+rVV10 single point, 5 runs (10 atoms): from 15 s (120 k-points, light settings) to 51 s (120 k-points, spin-polarised, light settings) on 4 vCPUs, summing to 2.9 min.", "Our DFT code, r²SCAN+rVV10 single point (10 atoms, 384 k-points): 13 s on 16 vCPUs (Intel Xeon).", "Our DFT code, r²SCAN+rVV10 relaxation, 3 runs (10 atoms): from 18 s to 21 s (both of those: 72 k-points, spin-polarised, 5 steps) on 16 vCPUs (Intel Xeon), summing to 58 s.", "Our DFT code, r²SCAN+rVV10 single point with band energies (10 atoms, 192 k-points, bands at 160 k-points): 20 s on 16 vCPUs (Intel Xeon).", "Our DFT code, r²SCAN+rVV10 single point with density of states (10 atoms, 96 k-points, 768-point k-mesh for the density of states): 11 s on 16 vCPUs (Intel Xeon).", "Our DFT code, r²SCAN+rVV10+SOC single point with density of states (10 atoms, 96 k-points, 768-point k-mesh for the density of states): 79 s on 16 vCPUs (Intel Xeon).", "Together these used 60 vCPU-minutes."]}}